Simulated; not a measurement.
{"series": "H on Se's site in different crystals", "what_changes": "the host, in order of its band gap", "about": "These values are gathered from the members' own records, and the series may have further members that aren't given here. A pair of members is compared in the methods that have both. The methods disagree on it if two put it in opposite orders, each by more than any stated margin, and it's otherwise too close to tell if one is within that margin. Signs are counted likewise. A percentage is null where the mean size is within the margin. Agreement between methods doesn't show that they're right.", "quantities": [{"quantity": "the donor level, at which it stops being positive, in eV below the conduction-band bottom", "methods_and_checks": ["Each member is one guest atom in a supercell at one k-point, corrected for the cell's size, and usually by a larger cell in r²SCAN, which in narrow gaps has four. With VASP its structures were searched for in PBEsol and relaxed in r²SCAN, with rVV10 where that is named. The hybrids HSE06 and DD-RSH-CAM, in our DFT code, start mainly from those and from each other's, and r²SCAN's levels are set against HSE06's band edges, so the three aren't independent. Spin–orbit coupling is left out. Where an element has several sites, members may be on different ones. A value that isn't settled is left out, and the members' own records have further doubts. On 104 measured levels r²SCAN was 14% of the gap off on average, which passed our mark. It missed on 3d metals on a site and in Ge. On 105 measured levels HSE06 was 13% of the gap off on average, which passed our mark. It missed on 3d metals on a site, on interstitials and in Ge. On 98 measured levels DD-RSH-CAM was 16% of the gap off on average, which passed our mark. It missed on 3d metals on a site, on interstitials, in Ge, on single acceptors, on interstitial hydrogen and on 3d metals. The tests of the method as it's run here weren't blind: the calculation, and our rules for which values count, were refined after results on those cases had been seen, though nothing was fitted to them. In earlier blind tests against measurement, all three passed our mark on hydrogen and missed it on single donors, and r²SCAN passed it on 3d metals and missed it on single acceptors. A level in the gap is never negative, so the tally of signs says nothing here."], "members": [{"member": "PbSe (Fm-3m)", "note": "A hydrogen-like model gives it in each method.", "r²SCAN+rVV10": 0.0, "HSE06": 0.0, "DD-RSH-CAM": 0.0}, {"member": "Bi2Se3 (R-3m)", "note": "A hydrogen-like model gives it in each method.", "r²SCAN+rVV10": 0.0, "HSE06": 0.0, "DD-RSH-CAM": 0.0}, {"member": "As2Se3 (C2/m)", "note": "It is (+1/−1) in each method.", "r²SCAN+rVV10": 0.47, "HSE06": 0.46, "DD-RSH-CAM": 0.36}, {"member": "InSe (R3m)", "note": "It is (+1/−1) in each method.", "r²SCAN+rVV10": 0.48, "HSE06": 0.39, "DD-RSH-CAM": 0.57}, {"member": "MoSe2 (P6_3/mmc)", "r²SCAN+rVV10": 0.98, "HSE06": 1.11, "DD-RSH-CAM": 1.1}, {"member": "GeSe (Pnma)", "note": "It is (+1/−1) in each method.", "r²SCAN+rVV10": 0.63, "HSE06": 0.57, "DD-RSH-CAM": 0.51}, {"member": "CdSe (P6_3mc)", "note": "A hydrogen-like model gives it in each method.", "r²SCAN+rVV10": 0.02, "HSE06": 0.02, "DD-RSH-CAM": 0.02}, {"member": "Ge4Se3S (P-1)", "note": "It is (+1/−1) in each method.", "r²SCAN+rVV10": 0.9, "HSE06": 0.84, "DD-RSH-CAM": 0.78}, {"member": "Sb2Se3 (Pnma)", "note": "It is (+1/−1) in each method.", "r²SCAN+rVV10": 0.43, "HSE06": 0.34, "DD-RSH-CAM": 0.34}, {"member": "WSe2 (P6_3/mmc)", "r²SCAN+rVV10": 0.99, "HSE06": 1.06, "DD-RSH-CAM": 1.03}, {"member": "As2Se3 (P2_1/c)", "r²SCAN+rVV10": 1.15, "HSE06": 1.1, "DD-RSH-CAM": 1.15}, {"member": "GeSe2 (I-42d)", "r²SCAN+rVV10": 1.63, "HSE06": 1.5, "DD-RSH-CAM": 1.67}, {"member": "GeAsSe (Pnna)", "r²SCAN+rVV10": 1.3, "HSE06": 1.2, "DD-RSH-CAM": 1.29}, {"member": "ZnSe (F-43m)", "note": "It is (+1/−1) in each method.", "r²SCAN": 0.48, "HSE06": 0.38, "DD-RSH-CAM": 0.72}, {"member": "MgZn7Se8 (F-43m)", "note": "It is (+1/−1) in each method.", "r²SCAN": 0.48, "HSE06": 0.39, "DD-RSH-CAM": 0.73}, {"member": "MgZn3Se4 (P-43m)", "note": "It is (+1/−1) in each method.", "r²SCAN": 0.48, "HSE06": 0.4, "DD-RSH-CAM": 0.74}, {"member": "Zn4SeS3 (P-43m)", "note": "It is (+1/−1) in each method.", "r²SCAN": 0.8, "HSE06": 0.71, "DD-RSH-CAM": 0.96}, {"member": "MgZnSe2 (P-4m2)", "note": "It is (+1/−1) in each method.", "r²SCAN+rVV10": 0.53, "HSE06": 0.43, "DD-RSH-CAM": 0.79}], "agreement": {"margin": 0.05, "all methods": {"on_each_member's_sign": {"agree": 15, "disagree": 0, "too_close_to_tell": 3}, "on_each_pair's_order": {"agree": 119, "disagree": 10, "too_close_to_tell": 24}}, "DD-RSH-CAM against HSE06": {"on_each_member's_sign": {"agree": 15, "disagree": 0, "too_close_to_tell": 3}, "on_each_pair's_order": {"agree": 119, "disagree": 10, "too_close_to_tell": 24}, "mean_difference": 0.103, "mean_absolute_difference_as_percent_of_the_mean_size": 21.8, "mean_absolute_difference_in_changes_between_members_as_percent_of_their_mean_size": 36.0}, "r²SCAN+rVV10 against HSE06": {"on_each_member's_sign": {"agree": 11, "disagree": 0, "too_close_to_tell": 3}, "on_each_pair's_order": {"agree": 80, "disagree": 0, "too_close_to_tell": 11}, "mean_difference": 0.035, "mean_absolute_difference_as_percent_of_the_mean_size": 9.9, "mean_absolute_difference_in_changes_between_members_as_percent_of_their_mean_size": 14.1}, "r²SCAN against HSE06": {"on_each_member's_sign": {"agree": 4, "disagree": 0}, "on_each_pair's_order": {"agree": 3, "disagree": 0, "too_close_to_tell": 3}, "mean_difference": 0.09, "mean_absolute_difference_as_percent_of_the_mean_size": 19.1, "mean_absolute_difference_in_changes_between_members_as_percent_of_their_mean_size": 6.0}}}, {"quantity": "the acceptor level, at which it turns negative, in eV above the valence-band top", "methods_and_checks": ["Each member is one guest atom in a supercell at one k-point, corrected for the cell's size, and usually by a larger cell in r²SCAN, which in narrow gaps has four. With VASP its structures were searched for in PBEsol and relaxed in r²SCAN, with rVV10 where that is named. The hybrids HSE06 and DD-RSH-CAM, in our DFT code, start mainly from those and from each other's, and r²SCAN's levels are set against HSE06's band edges, so the three aren't independent. Spin–orbit coupling is left out. Where an element has several sites, members may be on different ones. A value that isn't settled is left out, and the members' own records have further doubts. On 104 measured levels r²SCAN was 14% of the gap off on average, which passed our mark. It missed on 3d metals on a site and in Ge. On 105 measured levels HSE06 was 13% of the gap off on average, which passed our mark. It missed on 3d metals on a site, on interstitials and in Ge. On 98 measured levels DD-RSH-CAM was 16% of the gap off on average, which passed our mark. It missed on 3d metals on a site, on interstitials, in Ge, on single acceptors, on interstitial hydrogen and on 3d metals. The tests of the method as it's run here weren't blind: the calculation, and our rules for which values count, were refined after results on those cases had been seen, though nothing was fitted to them. In earlier blind tests against measurement, all three passed our mark on hydrogen and missed it on single donors, and r²SCAN passed it on 3d metals and missed it on single acceptors. A level in the gap is never negative, so the tally of signs says nothing here."], "members": [{"member": "PbSe (Fm-3m)", "note": "None is counted, though there may be one, in each method."}, {"member": "Bi2Se3 (R-3m)", "note": "None was found in each method."}, {"member": "As2Se3 (C2/m)", "note": "It is (+1/−1) in each method.", "r²SCAN+rVV10": 0.59, "HSE06": 0.56, "DD-RSH-CAM": 0.57}, {"member": "InSe (R3m)", "note": "It is (+1/−1) in each method.", "r²SCAN+rVV10": 0.68, "HSE06": 0.75, "DD-RSH-CAM": 0.88}, {"member": "MoSe2 (P6_3/mmc)", "r²SCAN+rVV10": 0.82, "HSE06": 0.66, "DD-RSH-CAM": 0.64}, {"member": "GeSe (Pnma)", "note": "It is (+1/−1) in each method.", "r²SCAN+rVV10": 0.73, "HSE06": 0.8, "DD-RSH-CAM": 0.8}, {"member": "CdSe (P6_3mc)", "note": "None was found in each method."}, {"member": "Ge4Se3S (P-1)", "note": "It is (+1/−1) in each method.", "r²SCAN+rVV10": 0.56, "HSE06": 0.63, "DD-RSH-CAM": 0.63}, {"member": "Sb2Se3 (Pnma)", "note": "It is (+1/−1) in each method.", "r²SCAN+rVV10": 0.98, "HSE06": 1.1, "DD-RSH-CAM": 1.03}, {"member": "WSe2 (P6_3/mmc)", "r²SCAN+rVV10": 1.0, "HSE06": 0.97, "DD-RSH-CAM": 0.99}, {"member": "As2Se3 (P2_1/c)", "r²SCAN+rVV10": 1.06, "HSE06": 1.12, "DD-RSH-CAM": 1.19}, {"member": "GeSe2 (I-42d)", "r²SCAN+rVV10": 0.99, "HSE06": 0.99, "DD-RSH-CAM": 1.21}, {"member": "GeAsSe (Pnna)", "r²SCAN+rVV10": 1.26, "HSE06": 1.29, "DD-RSH-CAM": 1.38}, {"member": "ZnSe (F-43m)", "note": "It is (+1/−1) in each method.", "r²SCAN": 1.94, "HSE06": 2.04, "DD-RSH-CAM": 2.36}, {"member": "MgZn7Se8 (F-43m)", "note": "It is (+1/−1) in each method.", "r²SCAN": 2.02, "HSE06": 2.11, "DD-RSH-CAM": 2.47}, {"member": "MgZn3Se4 (P-43m)", "note": "It is (+1/−1) in each method.", "r²SCAN": 2.15, "HSE06": 2.23, "DD-RSH-CAM": 2.63}, {"member": "Zn4SeS3 (P-43m)", "note": "It is (+1/−1) in each method.", "r²SCAN": 2.23, "HSE06": 2.33, "DD-RSH-CAM": 2.75}, {"member": "MgZnSe2 (P-4m2)", "note": "It is (+1/−1) in each method.", "r²SCAN+rVV10": 2.41, "HSE06": 2.51, "DD-RSH-CAM": 2.97}], "agreement": {"margin": 0.05, "all methods": {"on_each_member's_sign": {"agree": 15, "disagree": 0}, "on_each_pair's_order": {"agree": 95, "disagree": 3, "too_close_to_tell": 7}}, "DD-RSH-CAM against HSE06": {"on_each_member's_sign": {"agree": 15, "disagree": 0}, "on_each_pair's_order": {"agree": 98, "disagree": 1, "too_close_to_tell": 6}, "mean_difference": 0.161, "mean_absolute_difference_as_percent_of_the_mean_size": 12.9, "mean_absolute_difference_in_changes_between_members_as_percent_of_their_mean_size": 26.9}, "r²SCAN+rVV10 against HSE06": {"on_each_member's_sign": {"agree": 11, "disagree": 0}, "on_each_pair's_order": {"agree": 46, "disagree": 2, "too_close_to_tell": 7}, "mean_difference": -0.0273, "mean_absolute_difference_as_percent_of_the_mean_size": 6.5, "mean_absolute_difference_in_changes_between_members_as_percent_of_their_mean_size": 16.4}, "r²SCAN against HSE06": {"on_each_member's_sign": {"agree": 4, "disagree": 0}, "on_each_pair's_order": {"agree": 6, "disagree": 0}, "mean_difference": -0.0925, "mean_absolute_difference_as_percent_of_the_mean_size": 4.2, "mean_absolute_difference_in_changes_between_members_as_percent_of_their_mean_size": 7.1}}}, {"quantity": "formation energy from the elements at 0 K, with the Fermi level in mid-gap, in eV", "methods_and_checks": ["The guest comes from its element at 0 K, and any atom that it replaces returns to its own, so no compound limits their chemical potentials. The Fermi level is in the middle of HSE06's gap, and each method has its own lowest charge there. The elements have r²SCAN's structures and magnetic orders in each method, but for weak moments and moves worth under 0.05 eV, and any change that r²SCAN found in a larger supercell is added in each. Unless it's noted otherwise, the r²SCAN and rev-vdW-DF2 values are VASP's, shifted by our DFT code's difference from it on single points in r²SCAN. The HSE06 value comes from the same code and supercells as its levels, with no dispersion forces. The rev-vdW-DF2 value comes from single points in VASP on r²SCAN's structures and spins, at each charge within 0.5 eV of the lowest in r²SCAN. HSE06's and rev-vdW-DF2's formation energies haven't been checked against measurements."], "members": [{"member": "PbSe (Fm-3m)", "r²SCAN+rVV10": 2.45, "HSE06": 2.2, "rev-vdW-DF2": 2.32}, {"member": "Bi2Se3 (R-3m)", "r²SCAN+rVV10": 1.85, "HSE06": 1.52, "rev-vdW-DF2": 1.67}, {"member": "As2Se3 (C2/m)", "r²SCAN+rVV10": 0.86, "HSE06": 0.57, "rev-vdW-DF2": 0.93}, {"member": "InSe (R3m)", "r²SCAN+rVV10": 2.91, "HSE06": 2.74, "rev-vdW-DF2": 2.57}, {"member": "MoSe2 (P6_3/mmc)", "note": "The charge in mid-gap is 0 in r²SCAN+rVV10, −1 in HSE06, 0 in rev-vdW-DF2.", "r²SCAN+rVV10": 2.55, "HSE06": 2.42, "rev-vdW-DF2": 2.56}, {"member": "GeSe (Pnma)", "r²SCAN+rVV10": 2.33, "HSE06": 2.14, "rev-vdW-DF2": 2.08}, {"member": "CdSe (P6_3mc)", "r²SCAN+rVV10": 2.4, "HSE06": 2.19, "rev-vdW-DF2": 2.08}, {"member": "Ge4Se3S (P-1)", "r²SCAN+rVV10": 1.92, "HSE06": 1.89, "rev-vdW-DF2": 2.08}, {"member": "Sb2Se3 (Pnma)", "r²SCAN+rVV10": 1.29, "HSE06": 1.08, "rev-vdW-DF2": 1.31}, {"member": "WSe2 (P6_3/mmc)", "r²SCAN+rVV10": 2.79, "HSE06": 2.72, "rev-vdW-DF2": 2.73}, {"member": "As2Se3 (P2_1/c)", "note": "The charge in mid-gap is 0 in r²SCAN+rVV10, 0 in HSE06, +1 in rev-vdW-DF2.", "r²SCAN+rVV10": 1.19, "HSE06": 1.05, "rev-vdW-DF2": 1.21}, {"member": "GeSe2 (I-42d)", "r²SCAN+rVV10": 1.4, "HSE06": 1.35, "rev-vdW-DF2": 1.21}, {"member": "GeAsSe (Pnna)", "note": "The charge in mid-gap is 0 in r²SCAN+rVV10, 0 in HSE06, +1 in rev-vdW-DF2.", "r²SCAN+rVV10": 2.03, "HSE06": 1.93, "rev-vdW-DF2": 1.88}, {"member": "ZnSe (F-43m)", "r²SCAN": 3.04, "HSE06": 2.91, "rev-vdW-DF2": 2.78}, {"member": "MgZn7Se8 (F-43m)", "r²SCAN": 2.83, "HSE06": 2.71, "rev-vdW-DF2": 2.6}, {"member": "MgZn3Se4 (P-43m)", "r²SCAN": 2.82, "HSE06": 2.71, "rev-vdW-DF2": 2.57}, {"member": "Zn4SeS3 (P-43m)", "r²SCAN": 3.07, "HSE06": 2.91, "rev-vdW-DF2": 2.82}, {"member": "MgZnSe2 (P-4m2)", "r²SCAN+rVV10": 2.9, "HSE06": 2.71, "rev-vdW-DF2": 2.54}], "agreement": {"margin": 0.1, "all methods": {"on_each_member's_sign": {"agree": 18, "disagree": 0}, "on_each_pair's_order": {"agree": 125, "disagree": 3, "too_close_to_tell": 25}}, "rev-vdW-DF2 against HSE06": {"on_each_member's_sign": {"agree": 18, "disagree": 0}, "on_each_pair's_order": {"agree": 127, "disagree": 0, "too_close_to_tell": 26}, "mean_difference": 0.0106, "mean_absolute_difference_as_percent_of_the_mean_size": 6.7, "mean_absolute_difference_in_changes_between_members_as_percent_of_their_mean_size": 22.6}, "r²SCAN+rVV10 against HSE06": {"on_each_member's_sign": {"agree": 14, "disagree": 0}, "on_each_pair's_order": {"agree": 81, "disagree": 0, "too_close_to_tell": 10}, "mean_difference": 0.169, "mean_absolute_difference_as_percent_of_the_mean_size": 8.9, "mean_absolute_difference_in_changes_between_members_as_percent_of_their_mean_size": 13.0}, "r²SCAN against HSE06": {"on_each_member's_sign": {"agree": 4, "disagree": 0}, "on_each_pair's_order": {"agree": 4, "disagree": 0, "too_close_to_tell": 2}, "mean_difference": 0.13, "mean_absolute_difference_as_percent_of_the_mean_size": 4.6, "mean_absolute_difference_in_changes_between_members_as_percent_of_their_mean_size": 20.0}}}]}